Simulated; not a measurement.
{"formula": "V8Mo4Cr", "space_group": "C2/m", "property": "Bader charges", "method": {"name": "r²SCAN, with Bader's analysis of the density", "program": "our DFT code", "known_error": "In our tests on over 100 crystals, our DFT code's and VASP's mean charges of an element differed by 0.01 e in the median, and by about 0.3 e at most, in perchlorates, where our DFT code's match a calculation with all the electrons."}, "notes": ["Sites are numbered by element in the order of the structure's list, and are given only where an element's atoms differ by 0.05 e or more.", "A Bader charge is not an oxidation state: in a salt it's usually smaller, and in an alloy it also counts how the atoms share the space.", "Our own script averages the atoms' charges, and gives any maximum of the density on a bond between two like atoms of a non-metal or metalloid to those atoms.", "Electrons between the atoms, as in an electride, count as an atom's unless the density has a maximum there.", "The remaining notes are on the crystal's structure and ground state.", "r²SCAN puts the magnetic metals Cr, Fe and Co too low in energy beside many of their compounds, so one that has been made can seem unstable, most of all where that element is among its competing phases."], "values": {"mean_charges_e": {"V": 0.42, "Mo": -0.78, "Cr": -0.24}, "charges_of_unlike_sites_e": {"V1": 0.4, "V2": 0.46, "V3": 0.38, "V4": 0.45, "Mo1": -0.74, "Mo2": -0.82}, "mean_basin_volumes_Å3": {"V": 11.7, "Mo": 18.0, "Cr": 13.2}}, "structure": {"cell": {"a": 9.028, "b": 4.306, "c": 9.795, "beta": 110.02}, "sites": [["V", "4i", 0.0794, 0, 0.7767], ["V", "4i", 0.2332, 0, 0.3073], ["V", "4i", 0.3057, 0, 0.074], ["V", "4i", 0.4585, 0, 0.6201], ["Mo", "4i", 0.1509, 0, 0.5377], ["Mo", "4i", 0.3849, 0, 0.8484], ["Cr", "2a", 0, 0, 0]], "relaxed_in": "r²SCAN", "starting_structure": "a calculated one from the Alexandria database"}, "ground_state": {"method": "r²SCAN", "program": "our DFT code", "energy_above_hull_meV_per_atom": 31, "magnetic_order": "none"}, "run_times": {"this_property": ["Our DFT code, r²SCAN single point with Bader charges (13 atoms, 540 k-points): 33 s on 16 vCPUs (AMD EPYC)."]}}